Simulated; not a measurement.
{"formula": "SrIn2SnO6", "space_group": "R-3", "property": "relaxed structure and formation energy", "method": {"name": "r²SCAN", "program": "dft", "known_error": "On oxides and halides in our tests, it missed measured formation enthalpies by 0.07 eV per atom and volumes by 1% on average. Its competing phases and elements may have used any of our builds. Put on one zero, their energies agreed within 0.13 meV per atom in nine of ten, but about one magnetic run in fifty ended in another state."}, "notes": ["A learned potential took the relaxation's first steps, and DFT finished it. No distortion of lower symmetry was looked for, except any that an order of spins or orbitals brings, so the crystal may be unstable against one.", "The values with spin–orbit coupling rest on a further run, with no atom moved. All the others leave it out.", "The hull is built from a list of measured and predicted phases of these elements, in the same method. Most of those were relaxed by a learned potential and then loosely by DFT, which in a few left the potential's cell as it was.", "Our list of phases has no other structure of this formula, so none was compared.", "The gap in r²SCAN is typically 20 to 30% too narrow, by our tests."], "structure": {"cell": {"a": 5.532, "c": 17.629}, "sites": [["Sr", "3a", 0, 0, 0], ["In", "6c", 0, 0, 0.1859], ["Sn", "3b", 0, 0, 0.5], ["O", "18f", 0.0019, 0.3608, 0.7713]], "relaxed_in": "r²SCAN", "before_relaxation": {"source": "a calculated one from the Open Quantum Materials Database", "space_group": "R-3", "cell": {"a": 5.552, "c": 17.294}, "sites": [["Sr", "3a", 0, 0, 0], ["In", "6c", 0, 0, 0.1885], ["Sn", "3b", 0, 0, 0.5], ["O", "18f", 0.0012, 0.3609, 0.7692]]}}, "values": {"formation_energy_eV_per_atom": -2.098, "energy_above_hull_meV_per_atom": 68, "cohesive_energy_eV_per_atom": 4.79, "band_gap_eV": 2.93, "gap_is_direct": false, "least_direct_gap_eV": 2.97, "density_g_per_cm3": 5.67, "volume_Å3_per_atom": 15.57, "magnetic_order": "none", "formation_energy_with_spin_orbit_eV_per_atom": -2.095, "band_gap_with_spin_orbit_eV": 2.93, "least_direct_gap_with_spin_orbit_eV": 2.97, "dimensions_of_bonding": 3, "is_polar": false, "nearest_neighbours_Å": {"Sn–O": 2.09, "In–O": 2.13, "Sr–O": 2.55}, "neighbours": {"Sr": "6 O at 2.55 Å", "In": "6 O (3 at 2.13 and 3 at 2.27 Å) [InO₆ octahedron, angles 80 to 108°]", "Sn": "6 O at 2.09 Å [SnO₆ octahedron, angles 85 to 95°]", "O": "1 Sn at 2.09 Å, 2 In at 2.13 and 2.27 Å and 1 Sr at 2.55 Å"}, "shortest_distances_of_other_pairs_Å": {"In–Sn": 3.21, "In–In": 3.27, "Sr–In": 3.28}, "lowest_mixture_of_other_formulas": [{"formula": "In2O3", "space_group": "Ia-3", "share_of_atoms": 0.5, "formation_energy_eV_per_atom": -1.851, "structure_is_from": "the Materials Project"}, {"formula": "SrSnO3", "space_group": "Pnma", "share_of_atoms": 0.5, "formation_energy_eV_per_atom": -2.482, "structure_is_from": "the Materials Project"}], "energy_above_that_mixture_meV_per_atom": 68}, "notes_on_the_results": {"notes": ["Through its 6 O, Sr shares faces with 2 In, and corners with 6 In and 6 Sn. Through its 6 O, In shares a face with 1 Sr, edges with 3 In and 3 Sn, and corners with 3 Sr. Through its 6 O, Sn shares edges with 6 In, and corners with 6 Sr.", "The formation energy is relative to fcc Sr (ferromagnetic in r²SCAN, unlike the real metal; the moments lower that metal by about 8 meV per Sr atom), tetragonal In, grey Sn and O₂ molecules.", "No moments survive from a start with parallel spins.", "The band gap is indirect, from the zone-boundary point k = (0, 0, 1.5) to Γ. The least direct gap lies at Γ. Here k is in the reciprocal axes of the conventional cell."]}, "run_times": {"relaxation_and_ground_state": ["The learned potential PET-MAD, first guess at the structure, which DFT may not use (10 atoms): 11 s on 4 vCPUs (Intel Xeon).", "r²SCAN single point, 3 runs (10 atoms): from 5 s (50 k-points) to 11 s (245 k-points) on 4 vCPUs (AMD EPYC), summing to 25 s.", "r²SCAN relaxation (10 atoms, 4×4×4 k-mesh, 4 steps): 10 s on 4 vCPUs (AMD EPYC).", "r²SCAN single point with band energies, 3 runs (10 atoms, 4×4×4 k-mesh): from 7 s (bands at 19 k-points) to 12 s (bands at 89 k-points) on 4 vCPUs (AMD EPYC), summing to 27 s.", "r²SCAN+SOC single point with band energies (10 atoms, 50 k-points, bands at 9 k-points): 14 s on 4 vCPUs (AMD EPYC).", "Together these used 5.8 vCPU-minutes."]}}